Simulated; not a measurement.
{"material": "amorphous Y₀.₇Ga₀.₃O₀.₉₁N₀.₃₉ on 4H-SiC", "family": "amorphous insulators on GaN and silicon carbide", "design": {"channel": "4H-SiC", "host": "Y", "guest": "Ga", "share": 0.3, "nitrogen": 0.3}, "what": "one periodic stack of amorphous Y₀.₇Ga₀.₃O₀.₉₁N₀.₃₉ and 4H-SiC(0001), with two interfaces", "formula": "Ga13Y31C120H24N20O48Si120", "method": "Quenched from the melt with the learned potential PET-MAD, and partly relaxed in r²SCAN with the channel's inner planes held. The barriers use this stack's line-up, HSE06 edges for the channel, and dielectric-dependent PBE0 edges for the vibrating glass. The channel is two mirrored halves, whose backs are capped with hydrogen and face each other across a gap.", "check_against_measurements": {"summary": "Barriers for holes were compared with 18 photoemission values from three groups, mostly of simple oxides on GaN. A change of insulator within one group's values was 0.63 eV off, against 1.03 eV for predicting no change, but among the metal oxides alone it was hardly better than predicting no change. Barriers for electrons failed the same check (1.6 eV off, no better than no change), and oxynitrides, the interface's own dipole and the other properties are unchecked.", "properties": {"barrier for holes": {"bar": "missed, with an error in a change of 0.63 eV, where 0.5 was allowed and predicting no change gives 1.03", "least_change_taken_as_resolved": "0.65 eV"}}, "failed": {"barrier for electrons": "an error in a change of 1.63 eV, against a bar of 0.50 and 1.60 for predicting no change"}}, "known_limit": "Against 12 measured cases on GaN and SiC, ten of this method's conduction edges were within about 0.8 eV, as often high as low. MgO's was about 3 eV too low, and that of an oxide of Al and Ti 1.5 eV too high. So a change in the barrier for electrons between insulators was no better than predicting none.", "caveats": ["By our own rule, a cell is partly crystallised if its cations' strongest Bragg peak is over half a perfect crystal's. Glassy ones have 0.15 to 0.4 of it, and some lie between.", "The hybrid's gaps of these glasses can miss those of real films by about 2 eV either way. Silica's is 9.9 eV against a measured 8.9 (Afanas'ev and Stesmans, 2000), and MgO's barriers on GaN are 2.3 eV for holes and 0.1 for electrons, against a measured 1.2 and 2.8 (Supardan and colleagues, 2019)."], "quench_ps": 13.8, "partly_crystallised": false, "strongest_bragg_peak_of_the_cations": 0.222, "barriers_ev": {"electrons": 0.381, "holes": 0.419}, "r2scan_gap_at_one_k_point_ev": 0.021, "largest_force_left_ev_angstrom": 0.14, "structure_from_learned_potential": {"lattice_angstrom": [[9.228, 5.328, 0.0], [-9.228, 5.328, 0.0], [0.0, 0.0, 47.512]], "sites_fractional": [["Si", 0.001, 0.5032, 0.5752], ["Si", 0.1657, 0.8366, 0.5767], ["Si", 0.0054, 0.0049, 0.578], ["Si", 0.1694, 0.3367, 0.5763], ["Si", 0.3313, 0.6717, 0.5774], ["Si", 0.3382, 0.1724, 0.5776], ["Si", 0.5039, 0.5078, 0.5754], ["Si", 0.6712, 0.8386, 0.578], ["Si", 0.5003, 0.0006, 0.5793], ["Si", 0.6684, 0.3417, 0.5772], ["Si", 0.8384, 0.6736, 0.5759], ["Si", 0.8334, 0.1713, 0.5788], ["C", 0.1672, 0.6707, 0.563], ["C", 0.3349, 0.0029, 0.5645], ["C", 0.1709, 0.1699, 0.5635], ["C", 0.3362, 0.507, 0.5635], ["C", 0.5011, 0.8357, 0.5644], ["C", 0.5008, 0.3385, 0.5628], ["C", 0.6705, 0.6725, 0.5629], ["C", 0.837, 0.0049, 0.5645], ["C", 0.6648, 0.1696, 0.5649], ["C", 0.8365, 0.5047, 0.5625], ["C", 0.0025, 0.8386, 0.563], ["C", 0.0009, 0.3364, 0.563], ["Si", 0.1669, 0.6673, 0.5236], ["Si", 0.3338, 0.0006, 0.5245], ["Si", 0.1673, 0.1668, 0.5241], ["Si", 0.3339, 0.5015, 0.5239], ["Si", 0.5002, 0.8339, 0.5246], ["Si", 0.5001, 0.3337, 0.5237], ["Si", 0.6673, 0.668, 0.5237], ["Si", 0.8341, 0.001, 0.5247], ["Si", 0.6661, 0.1671, 0.5248], ["Si", 0.8333, 0.5, 0.5235], ["Si", 0.0003, 0.8343, 0.5238], ["Si", 0.9996, 0.3332, 0.5239], ["C", 0.1667, 0.5, 0.5107], ["C", 0.3333, 0.8333, 0.5107], ["C", 0.1667, 1.0, 0.5107], ["C", 0.3333, 0.3333, 0.5107], ["C", 0.5, 0.6667, 0.5107], ["C", 0.5, 0.1667, 0.5107], ["C", 0.6667, 0.5, 0.5107], ["C", 0.8333, 0.8333, 0.5107], ["C", 0.6667, 1.0, 0.5107], ["C", 0.8333, 0.3333, 0.5107], ["C", 0.0, 0.6667, 0.5107], ["C", 0.0, 0.1667, 0.5107], ["Si", 0.1667, 0.5, 0.4708], ["Si", 0.3333, 0.8333, 0.4708], ["Si", 0.1667, 1.0, 0.4708], ["Si", 0.3333, 0.3333, 0.4708], ["Si", 0.5, 0.6667, 0.4708], ["Si", 0.5, 0.1667, 0.4708], ["Si", 0.6667, 0.5, 0.4708], ["Si", 0.8333, 0.8333, 0.4708], ["Si", 0.6667, 1.0, 0.4708], ["Si", 0.8333, 0.3333, 0.4708], ["Si", 0.0, 0.6667, 0.4708], ["Si", 0.0, 0.1667, 0.4708], ["C", 0.1667, 0.6667, 0.4575], ["C", 0.3333, 0.0, 0.4575], ["C", 0.1667, 0.1667, 0.4575], ["C", 0.3333, 0.5, 0.4575], ["C", 0.5, 0.8333, 0.4575], ["C", 0.5, 0.3333, 0.4575], ["C", 0.6667, 0.6667, 0.4575], ["C", 0.8333, 0.0, 0.4575], ["C", 0.6667, 0.1667, 0.4575], ["C", 0.8333, 0.5, 0.4575], ["C", 0.0, 0.8333, 0.4575], ["C", 0.0, 0.3333, 0.4575], ["Si", 0.1667, 0.6667, 0.4178], ["Si", 0.3333, 0.0, 0.4178], ["Si", 0.1667, 0.1667, 0.4178], ["Si", 0.3333, 0.5, 0.4178], ["Si", 0.5, 0.8333, 0.4178], ["Si", 0.5, 0.3333, 0.4178], ["Si", 0.6667, 0.6667, 0.4178], ["Si", 0.8333, 0.0, 0.4178], ["Si", 0.6667, 0.1667, 0.4178], ["Si", 0.8333, 0.5, 0.4178], ["Si", 0.0, 0.8333, 0.4178], ["Si", 0.0, 0.3333, 0.4178], ["C", 1.0, 0.5, 0.4047], ["C", 0.1667, 0.8333, 0.4047], ["C", 0.0, 0.0, 0.4047], ["C", 0.1667, 0.3333, 0.4047], ["C", 0.3333, 0.6667, 0.4047], ["C", 0.3333, 0.1667, 0.4047], ["C", 0.5, 0.5, 0.4047], ["C", 0.6667, 0.8333, 0.4047], ["C", 0.5, 1.0, 0.4047], ["C", 0.6667, 0.3333, 0.4047], ["C", 0.8333, 0.6667, 0.4047], ["C", 0.8333, 0.1667, 0.4047], ["Si", 1.0, 0.5, 0.3648], ["Si", 0.1667, 0.8333, 0.3648], ["Si", 0.0, 0.0, 0.3648], ["Si", 0.1667, 0.3333, 0.3648], ["Si", 0.3333, 0.6667, 0.3648], ["Si", 0.3333, 0.1667, 0.3648], ["Si", 0.5, 0.5, 0.3648], ["Si", 0.6667, 0.8333, 0.3648], ["Si", 0.5, 1.0, 0.3648], ["Si", 0.6667, 0.3333, 0.3648], ["Si", 0.8333, 0.6667, 0.3648], ["Si", 0.8333, 0.1667, 0.3648], ["C", 0.1667, 0.6667, 0.3515], ["C", 0.3333, 0.0, 0.3515], ["C", 0.1667, 0.1667, 0.3515], ["C", 0.3333, 0.5, 0.3515], ["C", 0.5, 0.8333, 0.3515], ["C", 0.5, 0.3333, 0.3515], ["C", 0.6667, 0.6667, 0.3515], ["C", 0.8333, 0.0, 0.3515], ["C", 0.6667, 0.1667, 0.3515], ["C", 0.8333, 0.5, 0.3515], ["C", 0.0, 0.8333, 0.3515], ["C", 0.0, 0.3333, 0.3515], ["H", 0.1667, 0.6667, 0.329], ["H", 0.3333, 0.0, 0.329], ["H", 0.1667, 0.1667, 0.329], ["H", 0.3333, 0.5, 0.329], ["H", 0.5, 0.8333, 0.329], ["H", 0.5, 0.3333, 0.329], ["H", 0.6667, 0.6667, 0.329], ["H", 0.8333, 0.0, 0.329], ["H", 0.6667, 0.1667, 0.329], ["H", 0.8333, 0.5, 0.329], ["H", 0.0, 0.8333, 0.329], ["H", 0.0, 0.3333, 0.329], ["Si", 0.998, 0.5023, 0.0066], ["Si", 0.1603, 0.8393, 0.9948], ["Si", 0.997, 0.0024, 0.0006], ["Si", 0.1674, 0.34, 0.0003], ["Si", 0.3317, 0.6696, 0.9982], ["Si", 0.3329, 0.1685, 0.0069], ["Si", 0.4927, 0.4994, 0.9975], ["Si", 0.664, 0.8315, 0.9985], ["Si", 0.4983, 0.998, 0.9998], ["Si", 0.6626, 0.3257, 0.998], ["Si", 0.8246, 0.661, 0.9966], ["Si", 0.8288, 0.1635, 0.9983], ["C", 0.1646, 0.6728, 0.0117], ["C", 0.3297, 0.9987, 0.0123], ["C", 0.1661, 0.1708, 0.0134], ["C", 0.3308, 0.5034, 0.0132], ["C", 0.4975, 0.8328, 0.0131], ["C", 0.501, 0.3354, 0.0128], ["C", 0.662, 0.6637, 0.0121], ["C", 0.831, 0.001, 0.0132], ["C", 0.6648, 0.1643, 0.0127], ["C", 0.8278, 0.4964, 0.0124], ["C", 0.9952, 0.8323, 0.0113], ["C", 0.9965, 0.3322, 0.0127], ["Si", 0.1669, 0.6688, 0.0527], ["Si", 0.3323, 0.9988, 0.0531], ["Si", 0.1666, 0.1676, 0.0538], ["Si", 0.334, 0.5018, 0.0526], ["Si", 0.5001, 0.8328, 0.0525], ["Si", 0.501, 0.3345, 0.0532], ["Si", 0.6658, 0.6666, 0.0519], ["Si", 0.8319, 0.9993, 0.0527], ["Si", 0.6665, 0.1658, 0.0526], ["Si", 0.8318, 0.4996, 0.053], ["Si", 0.9986, 0.8324, 0.0517], ["Si", 0.9991, 0.3327, 0.0534], ["C", 0.1667, 0.5, 0.0661], ["C", 0.3333, 0.8333, 0.0661], ["C", 0.1667, 1.0, 0.0661], ["C", 0.3333, 0.3333, 0.0661], ["C", 0.5, 0.6667, 0.0661], ["C", 0.5, 0.1667, 0.0661], ["C", 0.6667, 0.5, 0.0661], ["C", 0.8333, 0.8333, 0.0661], ["C", 0.6667, 1.0, 0.0661], ["C", 0.8333, 0.3333, 0.0661], ["C", 0.0, 0.6667, 0.0661], ["C", 0.0, 0.1667, 0.0661], ["Si", 0.1667, 0.5, 0.106], ["Si", 0.3333, 0.8333, 0.106], ["Si", 0.1667, 1.0, 0.106], ["Si", 0.3333, 0.3333, 0.106], ["Si", 0.5, 0.6667, 0.106], ["Si", 0.5, 0.1667, 0.106], ["Si", 0.6667, 0.5, 0.106], ["Si", 0.8333, 0.8333, 0.106], ["Si", 0.6667, 1.0, 0.106], ["Si", 0.8333, 0.3333, 0.106], ["Si", 0.0, 0.6667, 0.106], ["Si", 0.0, 0.1667, 0.106], ["C", 0.1667, 0.6667, 0.1193], ["C", 0.3333, 0.0, 0.1193], ["C", 0.1667, 0.1667, 0.1193], ["C", 0.3333, 0.5, 0.1193], ["C", 0.5, 0.8333, 0.1193], ["C", 0.5, 0.3333, 0.1193], ["C", 0.6667, 0.6667, 0.1193], ["C", 0.8333, 0.0, 0.1193], ["C", 0.6667, 0.1667, 0.1193], ["C", 0.8333, 0.5, 0.1193], ["C", 0.0, 0.8333, 0.1193], ["C", 0.0, 0.3333, 0.1193], ["Si", 0.1667, 0.6667, 0.159], ["Si", 0.3333, 0.0, 0.159], ["Si", 0.1667, 0.1667, 0.159], ["Si", 0.3333, 0.5, 0.159], ["Si", 0.5, 0.8333, 0.159], ["Si", 0.5, 0.3333, 0.159], ["Si", 0.6667, 0.6667, 0.159], ["Si", 0.8333, 0.0, 0.159], ["Si", 0.6667, 0.1667, 0.159], ["Si", 0.8333, 0.5, 0.159], ["Si", 0.0, 0.8333, 0.159], ["Si", 0.0, 0.3333, 0.159], ["C", 1.0, 0.5, 0.1721], ["C", 0.1667, 0.8333, 0.1721], ["C", 0.0, 0.0, 0.1721], ["C", 0.1667, 0.3333, 0.1721], ["C", 0.3333, 0.6667, 0.1721], ["C", 0.3333, 0.1667, 0.1721], ["C", 0.5, 0.5, 0.1721], ["C", 0.6667, 0.8333, 0.1721], ["C", 0.5, 1.0, 0.1721], ["C", 0.6667, 0.3333, 0.1721], ["C", 0.8333, 0.6667, 0.1721], ["C", 0.8333, 0.1667, 0.1721], ["Si", 1.0, 0.5, 0.212], ["Si", 0.1667, 0.8333, 0.212], ["Si", 0.0, 0.0, 0.212], ["Si", 0.1667, 0.3333, 0.212], ["Si", 0.3333, 0.6667, 0.212], ["Si", 0.3333, 0.1667, 0.212], ["Si", 0.5, 0.5, 0.212], ["Si", 0.6667, 0.8333, 0.212], ["Si", 0.5, 1.0, 0.212], ["Si", 0.6667, 0.3333, 0.212], ["Si", 0.8333, 0.6667, 0.212], ["Si", 0.8333, 0.1667, 0.212], ["C", 0.1667, 0.6667, 0.2252], ["C", 0.3333, 0.0, 0.2252], ["C", 0.1667, 0.1667, 0.2252], ["C", 0.3333, 0.5, 0.2252], ["C", 0.5, 0.8333, 0.2252], ["C", 0.5, 0.3333, 0.2252], ["C", 0.6667, 0.6667, 0.2252], ["C", 0.8333, 0.0, 0.2252], ["C", 0.6667, 0.1667, 0.2252], ["C", 0.8333, 0.5, 0.2252], ["C", 0.0, 0.8333, 0.2252], ["C", 0.0, 0.3333, 0.2252], ["H", 0.1667, 0.6667, 0.2478], ["H", 0.3333, 0.0, 0.2478], ["H", 0.1667, 0.1667, 0.2478], ["H", 0.3333, 0.5, 0.2478], ["H", 0.5, 0.8333, 0.2478], ["H", 0.5, 0.3333, 0.2478], ["H", 0.6667, 0.6667, 0.2478], ["H", 0.8333, 0.0, 0.2478], ["H", 0.6667, 0.1667, 0.2478], ["H", 0.8333, 0.5, 0.2478], ["H", 0.0, 0.8333, 0.2478], ["H", 0.0, 0.3333, 0.2478], ["O", 0.3144, 0.6784, 0.6123], ["Y", 0.1793, 0.5463, 0.7735], ["N", 0.8378, 0.1869, 0.6138], ["Y", 0.5055, 0.7505, 0.643], ["O", 0.0836, 0.6835, 0.789], ["Y", 0.2273, 0.1045, 0.7038], ["O", 0.26, 0.3378, 0.7091], ["O", 0.434, 0.134, 0.7264], ["N", 0.4007, 0.8858, 0.9082], ["O", 0.376, 0.5995, 0.7459], ["O", 0.3729, 0.5472, 0.6646], ["O", 0.6576, 0.1843, 0.67], ["Y", 0.813, 0.894, 0.7093], ["O", 0.862, 0.4042, 0.8541], ["O", 0.1534, 0.8256, 0.611], ["O", 0.6098, 0.7736, 0.8665], ["Y", 0.6622, 0.9954, 0.7819], ["Y", 0.4438, 0.1043, 0.6469], ["O", 0.1726, 0.1366, 0.9129], ["O", 0.8415, 0.1275, 0.7042], ["N", 0.8136, 0.6408, 0.9614], ["Y", 0.2636, 0.8831, 0.8106], ["N", 0.376, 0.8388, 0.708], ["O", 0.7196, 0.1881, 0.7539], ["O", 0.1829, 0.3371, 0.7709], ["Y", 0.5362, 0.0589, 0.8681], ["O", 0.2695, 0.4713, 0.9096], ["O", 0.9366, 0.962, 0.6679], ["Ga", 0.3255, 0.5097, 0.9472], ["O", 0.7205, 0.0988, 0.8945], ["O", 0.9897, 0.3668, 0.8058], ["N", 0.2161, 0.9594, 0.6655], ["O", 0.7633, 0.4678, 0.7105], ["Y", 0.9487, 0.2251, 0.7436], ["Y", 0.1807, 0.4934, 0.6933], ["Ga", 0.6847, 0.4802, 0.6194], ["N", 0.1681, 0.8553, 0.9587], ["O", 0.16, 0.346, 0.966], ["O", 0.8346, 0.663, 0.6099], ["Y", 0.2365, 0.9793, 0.9012], ["N", 0.2039, 0.0727, 0.8025], ["Ga", 0.0149, 0.339, 0.6251], ["Y", 0.6519, 0.9879, 0.9359], ["O", 0.6702, 0.8408, 0.9648], ["N", 0.3571, 0.1334, 0.8638], ["O", 0.0075, 0.5084, 0.6106], ["O", 0.5186, 0.5125, 0.6102], ["Y", 0.5619, 0.2651, 0.7675], ["O", 0.6582, 0.5113, 0.8924], ["Y", 0.9487, 0.8369, 0.9391], ["Y", 0.8221, 0.9906, 0.874], ["Y", 0.0813, 0.207, 0.8091], ["O", 0.8443, 0.7634, 0.7471], ["O", 0.8328, 0.1627, 0.9637], ["Y", 0.6217, 0.6668, 0.7621], ["Y", 0.9274, 0.6015, 0.741], ["O", 0.824, 0.6406, 0.8375], ["O", 0.001, 0.3348, 0.664], ["Ga", 0.4879, 0.7533, 0.7185], ["O", 0.7654, 0.4778, 0.7737], ["N", 0.6441, 0.8877, 0.7407], ["N", 0.1748, 0.3431, 0.6112], ["N", 0.4664, 0.4763, 0.9623], ["Ga", 0.5607, 0.8441, 0.8324], ["N", 0.0214, 0.1995, 0.8562], ["O", 0.0346, 0.0675, 0.7295], ["N", 0.0533, 0.4749, 0.7344], ["O", 0.3646, 0.4926, 0.8526], ["O", 0.0195, 0.002, 0.6117], ["Y", 0.3773, 0.6798, 0.8803], ["O", 0.6007, 0.6636, 0.7076], ["Ga", 0.3232, 0.4011, 0.7445], ["Y", 0.5551, 0.4484, 0.698], ["O", 0.5193, 0.3498, 0.8116], ["Ga", 0.3211, 0.8274, 0.9457], ["Ga", 0.3609, 0.1899, 0.8267], ["O", 0.5023, 0.4201, 0.7472], ["Y", 0.8388, 0.4184, 0.6735], ["N", 0.1372, 0.8603, 0.7283], ["Ga", 0.8818, 0.2514, 0.8424], ["Y", 0.2455, 0.2993, 0.8786], ["Y", 0.034, 0.9479, 0.7649], ["Ga", 0.3305, 0.926, 0.7422], ["O", 0.3972, 0.2566, 0.6716], ["N", 0.5966, 0.7443, 0.8038], ["O", 0.0201, 0.7981, 0.8966], ["Y", 0.0193, 0.1777, 0.9362], ["O", 0.3585, 0.1872, 0.6119], ["Y", 0.5871, 0.5754, 0.8382], ["N", 0.6997, 0.0658, 0.8336], ["O", 0.0126, 0.0255, 0.9669], ["O", 0.4917, 0.9912, 0.9656], ["Y", 0.8155, 0.0851, 0.6565], ["Ga", 0.1906, 0.8062, 0.6914], ["Y", 0.6328, 0.4665, 0.9383], ["O", 0.6789, 0.4742, 0.6569], ["O", 0.9127, 0.0665, 0.7808], ["Y", 0.6136, 0.0663, 0.7124], ["O", 0.6532, 0.3134, 0.9643], ["N", 0.4263, 0.9713, 0.7771], ["Y", 0.3426, 0.3645, 0.639], ["N", 0.0966, 0.6315, 0.669], ["N", 0.3223, 0.6683, 0.9625], ["O", 0.6301, 0.8988, 0.6753], ["O", 0.8531, 0.9668, 0.9178], ["Ga", 0.147, 0.6757, 0.6314], ["Y", 0.8847, 0.5101, 0.8111], ["Y", 0.8658, 0.5847, 0.8779], ["O", 0.67, 0.8366, 0.6118], ["O", 0.4943, 0.992, 0.6134], ["N", 0.3857, 0.8343, 0.8444], ["Ga", 0.0599, 0.9388, 0.6441]]}, "structure_after_r2scan": {"lattice_angstrom": [[9.228, 5.328, 0.0], [-9.228, 5.328, 0.0], [0.0, 0.0, 47.512]], "sites_fractional": [["Si", 0.9997, 0.5006, 0.5752], ["Si", 0.1631, 0.8329, 0.5764], ["Si", 0.0035, 0.0017, 0.5786], ["Si", 0.1685, 0.3333, 0.5759], ["Si", 0.3309, 0.6695, 0.5774], ["Si", 0.3374, 0.1688, 0.5775], ["Si", 0.5027, 0.5047, 0.5758], ["Si", 0.6707, 0.8358, 0.5782], ["Si", 0.4998, 0.9974, 0.5789], ["Si", 0.6675, 0.3385, 0.5764], ["Si", 0.8363, 0.6697, 0.5766], ["Si", 0.8333, 0.1673, 0.5783], ["C", 0.1661, 0.6682, 0.5634], ["C", 0.3333, 0.9993, 0.5646], ["C", 0.1694, 0.1661, 0.5639], ["C", 0.3355, 0.5048, 0.5639], ["C", 0.5009, 0.833, 0.5645], ["C", 0.4993, 0.3355, 0.5629], ["C", 0.6693, 0.6696, 0.5634], ["C", 0.8361, 0.0015, 0.5647], ["C", 0.6647, 0.1664, 0.5649], ["C", 0.8363, 0.5028, 0.5625], ["C", 0.0003, 0.836, 0.5636], ["C", 0.0002, 0.334, 0.5631], ["Si", 0.1667, 0.667, 0.5236], ["Si", 0.3334, 0.9999, 0.5244], ["Si", 0.1669, 0.1661, 0.5242], ["Si", 0.3339, 0.5011, 0.5239], ["Si", 0.5002, 0.8332, 0.5245], ["Si", 0.4998, 0.3336, 0.5236], ["Si", 0.6672, 0.6676, 0.5239], ["Si", 0.8341, 0.0004, 0.5246], ["Si", 0.6664, 0.1668, 0.5245], ["Si", 0.8335, 0.5, 0.5234], ["Si", 0.9997, 0.834, 0.5239], ["Si", 0.9994, 0.3329, 0.5238], ["C", 0.1667, 0.5, 0.5107], ["C", 0.3333, 0.8333, 0.5107], ["C", 0.1667, 1.0, 0.5107], ["C", 0.3333, 0.3333, 0.5107], ["C", 0.5, 0.6667, 0.5107], ["C", 0.5, 0.1667, 0.5107], ["C", 0.6667, 0.5, 0.5107], ["C", 0.8333, 0.8333, 0.5107], ["C", 0.6667, 1.0, 0.5107], ["C", 0.8333, 0.3333, 0.5107], ["C", 0.0, 0.6667, 0.5107], ["C", 0.0, 0.1667, 0.5107], ["Si", 0.1667, 0.5, 0.4708], ["Si", 0.3333, 0.8333, 0.4708], ["Si", 0.1667, 1.0, 0.4708], ["Si", 0.3333, 0.3333, 0.4708], ["Si", 0.5, 0.6667, 0.4708], ["Si", 0.5, 0.1667, 0.4708], ["Si", 0.6667, 0.5, 0.4708], ["Si", 0.8333, 0.8333, 0.4708], ["Si", 0.6667, 1.0, 0.4708], ["Si", 0.8333, 0.3333, 0.4708], ["Si", 0.0, 0.6667, 0.4708], ["Si", 0.0, 0.1667, 0.4708], ["C", 0.1667, 0.6667, 0.4575], ["C", 0.3333, 0.0, 0.4575], ["C", 0.1667, 0.1667, 0.4575], ["C", 0.3333, 0.5, 0.4575], ["C", 0.5, 0.8333, 0.4575], ["C", 0.5, 0.3333, 0.4575], ["C", 0.6667, 0.6667, 0.4575], ["C", 0.8333, 0.0, 0.4575], ["C", 0.6667, 0.1667, 0.4575], ["C", 0.8333, 0.5, 0.4575], ["C", 0.0, 0.8333, 0.4575], ["C", 0.0, 0.3333, 0.4575], ["Si", 0.1667, 0.6667, 0.4178], ["Si", 0.3333, 0.0, 0.4178], ["Si", 0.1667, 0.1667, 0.4178], ["Si", 0.3333, 0.5, 0.4178], ["Si", 0.5, 0.8333, 0.4178], ["Si", 0.5, 0.3333, 0.4178], ["Si", 0.6667, 0.6667, 0.4178], ["Si", 0.8333, 0.0, 0.4178], ["Si", 0.6667, 0.1667, 0.4178], ["Si", 0.8333, 0.5, 0.4178], ["Si", 0.0, 0.8333, 0.4178], ["Si", 0.0, 0.3333, 0.4178], ["C", 1.0, 0.5, 0.4047], ["C", 0.1667, 0.8333, 0.4047], ["C", 0.0, 0.0, 0.4047], ["C", 0.1667, 0.3333, 0.4047], ["C", 0.3333, 0.6667, 0.4047], ["C", 0.3333, 0.1667, 0.4047], ["C", 0.5, 0.5, 0.4047], ["C", 0.6667, 0.8333, 0.4047], ["C", 0.5, 1.0, 0.4047], ["C", 0.6667, 0.3333, 0.4047], ["C", 0.8333, 0.6667, 0.4047], ["C", 0.8333, 0.1667, 0.4047], ["Si", 1.0, 0.5, 0.3648], ["Si", 0.1667, 0.8333, 0.3648], ["Si", 0.0, 0.0, 0.3648], ["Si", 0.1667, 0.3333, 0.3648], ["Si", 0.3333, 0.6667, 0.3648], ["Si", 0.3333, 0.1667, 0.3648], ["Si", 0.5, 0.5, 0.3648], ["Si", 0.6667, 0.8333, 0.3648], ["Si", 0.5, 1.0, 0.3648], ["Si", 0.6667, 0.3333, 0.3648], ["Si", 0.8333, 0.6667, 0.3648], ["Si", 0.8333, 0.1667, 0.3648], ["C", 0.1667, 0.6667, 0.3515], ["C", 0.3333, 0.0, 0.3515], ["C", 0.1667, 0.1667, 0.3515], ["C", 0.3333, 0.5, 0.3515], ["C", 0.5, 0.8333, 0.3515], ["C", 0.5, 0.3333, 0.3515], ["C", 0.6667, 0.6667, 0.3515], ["C", 0.8333, 0.0, 0.3515], ["C", 0.6667, 0.1667, 0.3515], ["C", 0.8333, 0.5, 0.3515], ["C", 0.0, 0.8333, 0.3515], ["C", 0.0, 0.3333, 0.3515], ["H", 0.1667, 0.6667, 0.329], ["H", 0.3333, 0.0, 0.329], ["H", 0.1667, 0.1667, 0.329], ["H", 0.3333, 0.5, 0.329], ["H", 0.5, 0.8333, 0.329], ["H", 0.5, 0.3333, 0.329], ["H", 0.6667, 0.6667, 0.329], ["H", 0.8333, 0.0, 0.329], ["H", 0.6667, 0.1667, 0.329], ["H", 0.8333, 0.5, 0.329], ["H", 0.0, 0.8333, 0.329], ["H", 0.0, 0.3333, 0.329], ["Si", 0.9983, 0.4998, 0.0065], ["Si", 0.1617, 0.8344, 0.9958], ["Si", 0.9976, 0.9984, 0.0007], ["Si", 0.1669, 0.3353, 0.0007], ["Si", 0.3313, 0.664, 0.9988], ["Si", 0.3331, 0.1662, 0.0067], ["Si", 0.4938, 0.4964, 0.998], ["Si", 0.6637, 0.8285, 0.9989], ["Si", 0.4992, 0.9954, 0.9997], ["Si", 0.6638, 0.3242, 0.9986], ["Si", 0.8264, 0.6606, 0.9974], ["Si", 0.83, 0.1606, 0.9981], ["C", 0.1652, 0.669, 0.0123], ["C", 0.3308, 0.9972, 0.0124], ["C", 0.1659, 0.1672, 0.0137], ["C", 0.331, 0.499, 0.0135], ["C", 0.4969, 0.8298, 0.0133], ["C", 0.501, 0.3326, 0.0131], ["C", 0.6624, 0.6616, 0.0125], ["C", 0.8317, 0.9982, 0.0132], ["C", 0.6657, 0.1619, 0.0126], ["C", 0.829, 0.4951, 0.0127], ["C", 0.9966, 0.8299, 0.0119], ["C", 0.9967, 0.3302, 0.0127], ["Si", 0.1667, 0.668, 0.0529], ["Si", 0.3326, 0.9988, 0.0531], ["Si", 0.1667, 0.167, 0.0538], ["Si", 0.334, 0.5009, 0.0528], ["Si", 0.5001, 0.8323, 0.0525], ["Si", 0.5008, 0.3338, 0.0533], ["Si", 0.6659, 0.6663, 0.0521], ["Si", 0.8319, 0.9988, 0.0525], ["Si", 0.6667, 0.1652, 0.0524], ["Si", 0.8322, 0.4993, 0.0531], ["Si", 0.9987, 0.832, 0.052], ["Si", 0.999, 0.3324, 0.0534], ["C", 0.1667, 0.5, 0.0661], ["C", 0.3333, 0.8333, 0.0661], ["C", 0.1667, 1.0, 0.0661], ["C", 0.3333, 0.3333, 0.0661], ["C", 0.5, 0.6667, 0.0661], ["C", 0.5, 0.1667, 0.0661], ["C", 0.6667, 0.5, 0.0661], ["C", 0.8333, 0.8333, 0.0661], ["C", 0.6667, 1.0, 0.0661], ["C", 0.8333, 0.3333, 0.0661], ["C", 0.0, 0.6667, 0.0661], ["C", 0.0, 0.1667, 0.0661], ["Si", 0.1667, 0.5, 0.106], ["Si", 0.3333, 0.8333, 0.106], ["Si", 0.1667, 1.0, 0.106], ["Si", 0.3333, 0.3333, 0.106], ["Si", 0.5, 0.6667, 0.106], ["Si", 0.5, 0.1667, 0.106], ["Si", 0.6667, 0.5, 0.106], ["Si", 0.8333, 0.8333, 0.106], ["Si", 0.6667, 1.0, 0.106], ["Si", 0.8333, 0.3333, 0.106], ["Si", 0.0, 0.6667, 0.106], ["Si", 0.0, 0.1667, 0.106], ["C", 0.1667, 0.6667, 0.1193], ["C", 0.3333, 0.0, 0.1193], ["C", 0.1667, 0.1667, 0.1193], ["C", 0.3333, 0.5, 0.1193], ["C", 0.5, 0.8333, 0.1193], ["C", 0.5, 0.3333, 0.1193], ["C", 0.6667, 0.6667, 0.1193], ["C", 0.8333, 0.0, 0.1193], ["C", 0.6667, 0.1667, 0.1193], ["C", 0.8333, 0.5, 0.1193], ["C", 0.0, 0.8333, 0.1193], ["C", 0.0, 0.3333, 0.1193], ["Si", 0.1667, 0.6667, 0.159], ["Si", 0.3333, 0.0, 0.159], ["Si", 0.1667, 0.1667, 0.159], ["Si", 0.3333, 0.5, 0.159], ["Si", 0.5, 0.8333, 0.159], ["Si", 0.5, 0.3333, 0.159], ["Si", 0.6667, 0.6667, 0.159], ["Si", 0.8333, 0.0, 0.159], ["Si", 0.6667, 0.1667, 0.159], ["Si", 0.8333, 0.5, 0.159], ["Si", 0.0, 0.8333, 0.159], ["Si", 0.0, 0.3333, 0.159], ["C", 1.0, 0.5, 0.1721], ["C", 0.1667, 0.8333, 0.1721], ["C", 0.0, 0.0, 0.1721], ["C", 0.1667, 0.3333, 0.1721], ["C", 0.3333, 0.6667, 0.1721], ["C", 0.3333, 0.1667, 0.1721], ["C", 0.5, 0.5, 0.1721], ["C", 0.6667, 0.8333, 0.1721], ["C", 0.5, 1.0, 0.1721], ["C", 0.6667, 0.3333, 0.1721], ["C", 0.8333, 0.6667, 0.1721], ["C", 0.8333, 0.1667, 0.1721], ["Si", 1.0, 0.5, 0.212], ["Si", 0.1667, 0.8333, 0.212], ["Si", 0.0, 0.0, 0.212], ["Si", 0.1667, 0.3333, 0.212], ["Si", 0.3333, 0.6667, 0.212], ["Si", 0.3333, 0.1667, 0.212], ["Si", 0.5, 0.5, 0.212], ["Si", 0.6667, 0.8333, 0.212], ["Si", 0.5, 1.0, 0.212], ["Si", 0.6667, 0.3333, 0.212], ["Si", 0.8333, 0.6667, 0.212], ["Si", 0.8333, 0.1667, 0.212], ["C", 0.1667, 0.6667, 0.2252], ["C", 0.3333, 0.0, 0.2252], ["C", 0.1667, 0.1667, 0.2252], ["C", 0.3333, 0.5, 0.2252], ["C", 0.5, 0.8333, 0.2252], ["C", 0.5, 0.3333, 0.2252], ["C", 0.6667, 0.6667, 0.2252], ["C", 0.8333, 0.0, 0.2252], ["C", 0.6667, 0.1667, 0.2252], ["C", 0.8333, 0.5, 0.2252], ["C", 0.0, 0.8333, 0.2252], ["C", 0.0, 0.3333, 0.2252], ["H", 0.1667, 0.6667, 0.2478], ["H", 0.3333, 0.0, 0.2478], ["H", 0.1667, 0.1667, 0.2478], ["H", 0.3333, 0.5, 0.2478], ["H", 0.5, 0.8333, 0.2478], ["H", 0.5, 0.3333, 0.2478], ["H", 0.6667, 0.6667, 0.2478], ["H", 0.8333, 0.0, 0.2478], ["H", 0.6667, 0.1667, 0.2478], ["H", 0.8333, 0.5, 0.2478], ["H", 0.0, 0.8333, 0.2478], ["H", 0.0, 0.3333, 0.2478], ["O", 0.3149, 0.6739, 0.6126], ["Y", 0.1829, 0.5118, 0.7741], ["N", 0.8407, 0.1779, 0.614], ["Y", 0.5062, 0.7335, 0.6427], ["O", 0.0925, 0.6539, 0.7898], ["Y", 0.2068, 0.0669, 0.6996], ["O", 0.2266, 0.2963, 0.7111], ["O", 0.4515, 0.1058, 0.7242], ["N", 0.4047, 0.8684, 0.9086], ["O", 0.385, 0.5676, 0.7479], ["O", 0.3758, 0.5316, 0.6658], ["O", 0.6649, 0.1583, 0.6697], ["Y", 0.8177, 0.8564, 0.7082], ["O", 0.8689, 0.3778, 0.8543], ["O", 0.1408, 0.8143, 0.6114], ["O", 0.6175, 0.7525, 0.8671], ["Y", 0.6803, 0.9695, 0.7805], ["Y", 0.4624, 0.1068, 0.6464], ["O", 0.1734, 0.1102, 0.9136], ["O", 0.8557, 0.0925, 0.702], ["N", 0.8177, 0.6421, 0.9621], ["Y", 0.2744, 0.8527, 0.8093], ["N", 0.385, 0.8032, 0.7077], ["O", 0.7345, 0.1554, 0.7517], ["O", 0.1922, 0.3064, 0.7724], ["Y", 0.544, 0.038, 0.867], ["O", 0.2648, 0.4469, 0.9103], ["O", 0.9889, 0.9568, 0.6699], ["Ga", 0.3236, 0.4979, 0.9474], ["O", 0.7225, 0.0822, 0.8944], ["O", 0.9965, 0.337, 0.8067], ["N", 0.2429, 0.9358, 0.6633], ["O", 0.7703, 0.4354, 0.7088], ["Y", 0.9675, 0.1942, 0.7406], ["Y", 0.182, 0.4719, 0.693], ["Ga", 0.6828, 0.4676, 0.6186], ["N", 0.1705, 0.8443, 0.9598], ["O", 0.1599, 0.3357, 0.9664], ["O", 0.8298, 0.6541, 0.6108], ["Y", 0.2419, 0.9577, 0.8991], ["N", 0.2123, 0.0384, 0.8037], ["Ga", 0.0153, 0.336, 0.6249], ["Y", 0.6558, 0.9806, 0.9359], ["O", 0.6652, 0.8324, 0.9653], ["N", 0.3669, 0.1164, 0.8641], ["O", 0.0047, 0.5014, 0.6111], ["O", 0.5161, 0.5077, 0.6111], ["Y", 0.5738, 0.2302, 0.7642], ["O", 0.6722, 0.4999, 0.8927], ["Y", 0.9605, 0.8328, 0.9381], ["Y", 0.8246, 0.9705, 0.8741], ["Y", 0.0854, 0.1705, 0.8087], ["O", 0.8516, 0.7271, 0.7471], ["O", 0.8375, 0.1577, 0.9636], ["Y", 0.6289, 0.6289, 0.7622], ["Y", 0.9335, 0.566, 0.7392], ["O", 0.8299, 0.6111, 0.8371], ["O", 0.006, 0.3103, 0.6637], ["Ga", 0.492, 0.7146, 0.7196], ["O", 0.7726, 0.4444, 0.7723], ["N", 0.6534, 0.8519, 0.7405], ["N", 0.1743, 0.3378, 0.6113], ["N", 0.4694, 0.4712, 0.9628], ["Ga", 0.5698, 0.8195, 0.8318], ["N", 0.0284, 0.1735, 0.8568], ["O", 0.0317, 0.0238, 0.7298], ["N", 0.0623, 0.4472, 0.7353], ["O", 0.3757, 0.4718, 0.8549], ["O", 0.0125, 0.9974, 0.6134], ["Y", 0.3867, 0.6585, 0.8801], ["O", 0.6039, 0.6252, 0.7089], ["Ga", 0.3241, 0.3678, 0.7439], ["Y", 0.5591, 0.411, 0.6982], ["O", 0.5312, 0.3269, 0.8123], ["Ga", 0.324, 0.8173, 0.9458], ["Ga", 0.3727, 0.1662, 0.8262], ["O", 0.5007, 0.381, 0.7464], ["Y", 0.8392, 0.388, 0.6706], ["N", 0.1499, 0.8345, 0.7272], ["Ga", 0.8932, 0.2285, 0.8413], ["Y", 0.2489, 0.2749, 0.8787], ["Y", 0.0419, 0.9095, 0.7641], ["Ga", 0.3465, 0.9061, 0.7398], ["O", 0.3844, 0.237, 0.6723], ["N", 0.6054, 0.7135, 0.8043], ["O", 0.0246, 0.7738, 0.8971], ["Y", 0.0262, 0.1689, 0.9355], ["O", 0.3548, 0.1781, 0.6121], ["Y", 0.5946, 0.5472, 0.8389], ["N", 0.7096, 0.0376, 0.8338], ["O", 0.0162, 0.0176, 0.967], ["O", 0.4926, 0.9851, 0.9655], ["Y", 0.8447, 0.052, 0.6535], ["Ga", 0.2062, 0.7844, 0.6899], ["Y", 0.6396, 0.4662, 0.9384], ["O", 0.6684, 0.4341, 0.6558], ["O", 0.9215, 0.033, 0.7803], ["Y", 0.6295, 0.035, 0.7095], ["O", 0.657, 0.3152, 0.965], ["N", 0.4385, 0.9467, 0.7758], ["Y", 0.3415, 0.351, 0.639], ["N", 0.0951, 0.6082, 0.6689], ["N", 0.3169, 0.6549, 0.9631], ["O", 0.6566, 0.8712, 0.6741], ["O", 0.8566, 0.9563, 0.9186], ["Ga", 0.1498, 0.6673, 0.6317], ["Y", 0.8888, 0.4805, 0.8104], ["Y", 0.8762, 0.5617, 0.8773], ["O", 0.6738, 0.8364, 0.6123], ["O", 0.4953, 0.9893, 0.6128], ["N", 0.3937, 0.8098, 0.8445], ["Ga", 0.0906, 0.9243, 0.6398]]}, "definitions": "The barrier for holes is the channel's valence edge less the insulator's, and that for electrons is the insulator's conduction edge less the channel's. By our own rule, the glass's valence edge passes over one filled level for every 20 anions, which in oxides usually puts it 0.2 to 0.7 eV under the highest, and with nitrogen can put it further. Its conduction edge passes over up to as many empty levels that are spread over fewer than ten atoms.", "run_times": ["r²SCAN and HSE06 on the channel's crystal (8 atoms): 8 s on 16 vCPUs (Intel Xeon).", "melt, quench and vibrations of the glass with PET-MAD, 6 runs (106 atoms): 894 to 1,851 s each on 4 vCPUs (AMD EPYC, Intel Xeon).", "r²SCAN relaxation of the glass in the DFT code, 6 runs (106 atoms): 203 to 1,067 s each on 16 vCPUs (Intel Xeon).", "levels of the glass in the DFT code, once with HSE06 and twice with dielectric-dependent PBE0, 6 runs (106 atoms): 398 to 721 s each on 16 vCPUs (Intel Xeon).", "melt and quench of the insulator on the channel with PET-MAD, 10 runs (280 atoms): 864 to 1,593 s each on 16 vCPUs (AMD EPYC, Intel Xeon).", "r²SCAN relaxation of the stack in the DFT code, 10 runs (376 atoms): 306 to 758 s each on 16 vCPUs (Intel Xeon)."]}